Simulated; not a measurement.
{"formula": "K2Fe(SO4)2·2H2O", "space_group": "P-1", "property": "magnetic ordering temperature, exchange couplings and magnons", "method": {"name": "r²SCAN+U (U = 2.5 eV on Fe) fit to collinear orders' energies, with a classical Monte Carlo", "program": "The DFT code and UppASD 6.0.2", "known_error": "On oxides and fluorides with a U it was mostly too low, and came within a quarter of the measured ordering temperature for 7 of 9 in our first test but only 1 of 11 in a second, where it gave 0.1 to 2 times the measured one, and it was far too high for a ferromagnetic iodide."}, "notes": ["The couplings are from the energies of collinear orders, with the relaxed crystal held. 14 runs were made, in cells of up to 38 atoms. The k-meshes have 24 to 36 points.", "They are fitted to E = −Σ J e·e over pairs of unit vectors, so a positive J favours parallel spins. There are 7 couplings, out to 8.6 Å, which take in those of longer bonds. They have as many terms as there are energies, so nothing tests the fit.", "The magnons are from linear spin-wave theory without anisotropy.", "The Curie–Weiss temperature is much rougher than an ordering temperature, and can have the wrong sign where couplings compete.", "A coupling's neighbours are the number of such pairs that an atom of its first site has, on average.", "With the same couplings, quantum spins S would have mean-field and Curie–Weiss temperatures (S + 1)/S times as large as these classical ones.", "With a U the couplings and magnons may still be too strong. Classical spins order too low, which can hide that in the temperature.", "The remaining notes are on the crystal's structure and ground state.", "In our tests on oxides, the gap in r²SCAN with a U missed measured ones by 0.5 eV on average, and was about as often too wide as too narrow.", "r²SCAN+U can choose the wrong magnetic order, or give one to a crystal that really has none."], "caution": "Some of these results are doubtful; see the notes after them.", "structure": {"cell": {"a": 5.384, "b": 6.466, "c": 7.277, "alpha": 110.37, "beta": 95.7, "gamma": 105.89}, "sites": [["K", "2i", 0.2841, 0.6777, 0.2618], ["Fe", "1a", 0, 0, 0], ["H", "2i", 0.1334, 0.9649, 0.6725], ["H", "2i", 0.1646, 0.1611, 0.3969], ["S", "2i", 0.3618, 0.6923, 0.7772], ["O", "2i", 0.0355, 0.0152, 0.3011], ["O", "2i", 0.1576, 0.7265, 0.9011], ["O", "2i", 0.2696, 0.4487, 0.6324], ["O", "2i", 0.4015, 0.857, 0.6749], ["O", "2i", 0.3877, 0.261, 0.0847]], "relaxed_in": "r²SCAN+U (U = 2.5 eV on Fe)", "starting_structure": "a calculated one from the Materials Project"}, "values": {"neel_temperature_K": 2.8, "mean_field_temperature_K": 11, "curie_weiss_temperature_K": -11, "model_keeps_the_order": true, "magnon_bandwidth_meV": 1.5, "fastest_magnon_speed_km_per_s": 1.2, "slowest_magnon_speed_km_per_s": 0.04, "mean_spins_with_what_they_induce_μB": {"Fe": 4.0}, "chief_couplings": [{"pair": "Fe–Fe", "distance_Å": 5.38, "neighbours": 2, "spins": "opposed", "J_meV": -1.37}, {"pair": "Fe–Fe", "distance_Å": 6.47, "neighbours": 2, "spins": "opposed", "J_meV": 0.0}, {"pair": "Fe–Fe", "distance_Å": 7.19, "neighbours": 2, "spins": "parallel", "J_meV": 0.0}, {"pair": "Fe–Fe", "distance_Å": 7.28, "neighbours": 2, "spins": "opposed", "J_meV": -0.09}, {"pair": "Fe–Fe", "distance_Å": 7.87, "neighbours": 2, "spins": "parallel", "J_meV": 0.0}, {"pair": "Fe–Fe", "distance_Å": 8.01, "neighbours": 2, "spins": "opposed", "J_meV": 0.0}, {"pair": "Fe–Fe", "distance_Å": 8.61, "neighbours": 2, "spins": "parallel", "J_meV": 0.0}]}, "ground_state": {"method": "r²SCAN+U", "program": "dft", "energy_above_hull_meV_per_atom": 0, "magnetic_order": "antiferromagnetic"}, "notes_on_the_results": {"notes": ["All of one atom's couplings add up to: Fe +2.91 meV. In such a sum each counts as positive where it favours this order. In the model, parallel spins lie 2.9 meV per spin above this order, with the structure held.", "In the model this order is stable against every small turn, so no spiral, canting or other order lies lower.", "In one direction its order has next to no stiffness, since its layers or chains are hardly coupled or since couplings cancel, and a lone layer or chain of such spins never quite orders. So the Monte Carlo's figure is only an estimate: the temperature at which the order spreads across the finite sample that was simulated, or across one of its layers. Whether and where the real crystal orders would depend on its anisotropy and on quantum fluctuations, which are left out."]}, "run_times": {"this_property": ["r²SCAN+U single point, 14 runs (38 atoms, spin-polarised): from 12 s (24 k-points) to 23 s (36 k-points) on 16 vCPUs (AMD EPYC), summing to 3.8 min.", "UppASD, classical Heisenberg Monte Carlo temperature scan with the model's ground state and spin waves (2 spins and 14 couplings per cell, supercells of some thousands of spins): 49 s on 16 vCPUs (AMD EPYC).", "Together these used 73 vCPU-minutes."]}}